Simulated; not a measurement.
{"fragment": "cyclo[CH2CH2CH2CH2CH2CH2CH2CH2]", "formula": "C8H16", "face": "Ir(211)", "about": "Part of a network of reactions for the thermal atomic layer deposition of Ir on itself. The slab was cut from the crystal at rev-vdW-DF2's lattice (a = 3.859 Å), and is 8.5 Å thick, with its lowest 50% of atoms held. It has (111) terraces three atoms wide, between (100) steps. In rev-vdW-DF2's tests of this slab with Cl, CO and an adatom, a finer k-mesh than the energies' moved an energy of adsorption by up to 0.008 eV (0.4%), a wider cell (where the site was the same) by 0.009 eV (0.5%), and more held layers by 0.02 eV (1.2%), where the percentages are of those energies' mean size.", "method": "Plane-wave PAW DFT. rev-vdW-DF2 made the structures and vibrations, from starts that learned potentials proposed, and r²SCAN+rVV10, optB88-vdW and RPBE are single points on those structures. optB88-vdW is close kin to rev-vdW-DF2, so their agreement shows little, and RPBE has no dispersion, so it binds large fragments too weakly. A star marks what is adsorbed. Each fragment is alone in its cell on a clean face, where a film that grows is crowded and rough. Energies are electronic, with no zero-point energy unless they say so. The slab is Ir72, with its lowest 36 atoms held, in a cell of 1.09 nm² by 27.5 Å, with a dipole correction. Its k-mesh is 2×2 shifted for structures and 3×3 shifted for energies, which are extrapolated from a Gaussian smearing of 0.2 eV. Each energy had a search for lower electronic states. rev-vdW-DF2's also tested for a magnet, and the other methods have spin only where it found one. Free molecules and solids were relaxed in rev-vdW-DF2 too, in cells and meshes of their own, and each method has one cutoff for them and the slab. Atoms count as bonded within 1.22 times the sum of their covalent radii plus 0.1 Å, and hollows of different stacking aren't told apart. Wavenumbers are with the slab held still, so by the reduced mass the stretch of a bond to one of its atoms is too low, by up to about half where that atom is much the lighter.", "search": "The learned potential PET-MAD relaxed 112 starts, which were made by docking it at random sites. It then tried 96 changes to the lowest. Another learned potential relaxed 144 more starts. DFT relaxed 5 of the proposed structures.", "known_errors": ["Against 9 binding energies of H, O and small molecules on Ru, Rh and Ir, derived from measurements, the mean absolute error was 0.33 eV (29% of the mean size) in rev-vdW-DF2, 0.49 (43%) in r²SCAN+rVV10, 0.33 (29%) in optB88-vdW and 0.29 (25%) in RPBE. In rev-vdW-DF2, all of them were too strong. RPBE's error is mostly that of NH₃ and two alkanes, which it binds too weakly or not at all. In rev-vdW-DF2, 7 differences between them of over 0.2 eV (0.61 on average) were 25% off, and 100% had the right sign. So rev-vdW-DF2 missed our pass mark (0.2 eV and 25%, with differences under 50% off and 85% right in sign). Trends between faces are barely tested. No measured case had a halogen, a precursor or a large ligand, or was on Mo or a compound.", "A random 75 early fragments were searched again, about three times as hard and from another seed. In rev-vdW-DF2 that found a state over 0.1 eV lower (3% of a mean formation energy) in 6 of them, by at most 0.8 eV. The larger ones among them had had about 50 to 65 starts on PET-MAD, where later ones have 112."], "adsorption_energy_eV": {"reaction": "cyclo[CH2CH2CH2CH2CH2CH2CH2CH2](g) → cyclo[CH2CH2CH2CH2CH2CH2CH2CH2]*", "rev-vdW-DF2": -0.99, "r²SCAN+rVV10": -1.28, "optB88-vdW": -1.08, "RPBE": 0.32, "range": "1.60 eV, 174% of their mean size (0.29 eV without RPBE)", "signs": "differ, but only by RPBE's"}, "formation_energy_eV": {"reaction": "8 CH4(g) → cyclo[CH2CH2CH2CH2CH2CH2CH2CH2]* + 8 H2(g)", "rev-vdW-DF2": 4.48, "r²SCAN+rVV10": 4.91, "optB88-vdW": 4.38, "RPBE": 7.12, "range": "2.74 eV, 52% of their mean size (0.53 eV without RPBE)", "signs": "agree"}, "desorption": {"about": "Whole, by detailed balance with an ideal gas, assuming that every collision sticks with no barrier, on 15 sites a nm². It may react sooner. The adsorbate's atoms vibrate harmonically on a rigid slab, with imaginary modes and those under 50 cm⁻¹ raised to that, which understates the entropy of what is loosely bound.", "°C": [200, 300, 400], "rev-vdW-DF2_zero_point_change_on_adsorbing_eV": -0.08, "free_energy_of_adsorption_at_10_Pa_eV": {"rev-vdW-DF2": [0.22, 0.48, 0.74], "r²SCAN+rVV10": [-0.07, 0.19, 0.45], "optB88-vdW": [0.13, 0.39, 0.64]}, "log10_rate_constant_per_s": {"rev-vdW-DF2": [6.3, 8.1, 9.3], "r²SCAN+rVV10": [3.2, 5.5, 7.1], "optB88-vdW": [5.2, 7.2, 8.6], "range": [3.1, 2.6, 2.2]}, "unbound_at_this_structure_or_too_weakly_bound_for_a_rate_in": ["RPBE"]}, "in_rev-vdW-DF2": {"bonded": "H to 1 Ir", "bonds_to_the_slab_Å": {"H8–Ir(s)": [1.9]}, "own_bonds_Å": {"C1–H2": 1.14, "C1–C4": 1.53, "C4–C7": 1.54, "C7–H8": 1.16, "C7–C10": 1.53, "C10–C13": 1.53, "C13–C16": 1.54, "C16–C19": 1.54, "C1–C22": 1.52, "C19–C22": 1.53}, "bader_charge_e": 0.11, "bader_charges_e": {"C1": 0.03, "C4": 0.05, "C7": -0.01, "C10": 0.05, "C13": 0.04, "C16": 0.04, "C19": 0.05, "C22": 0.03}, "work_function_eV": {"clean": 5.53, "with_it": 4.62}, "d_band_centre_of_the_bonded_atoms_when_clean_eV": -1.9, "largest_move_of_a_slab_atom_Å": 0.04, "wavenumbers_cm-1": "32 35 59 69 78 97 167 220 224 250 295 338 376 451 494 530 683 737 766 781 793 832 881 908 944 955 976 1007 1031 1068 1081 1093 1114 1140 1148 1194 1217 1224 1250 1252 1283 1309 1312 1325 1330 1334 1339 1350 1357 1406 1414 1421 1428 1433 1456 1458 2265 2410 2873 2896 2902 2903 2920 2926 2930 2937 2941 2949 2956 2960 2965 2977", "poses_and_their_eV_above_it_on_the_structures_mesh": [["H to 1 Ir", 0.0], ["H to 1 Ir", 0.03]], "structure_Å": "C1 0.00 0.00 2.93; H2 -0.06 -0.66 2.00; H3 0.63 -0.59 3.62; C4 -1.42 0.11 3.49; H5 -1.84 -0.91 3.55; H6 -1.38 0.49 4.52; C7 -2.38 1.00 2.68; H8 -1.89 1.13 1.64; H9 -3.35 0.51 2.59; C10 -2.62 2.44 3.16; H11 -3.40 2.87 2.51; H12 -3.05 2.38 4.18; C13 -1.42 3.40 3.18; H14 -1.01 3.51 2.15; H15 -1.82 4.40 3.43; C16 -0.30 3.04 4.18; H17 -0.72 2.43 4.99; H18 0.05 3.97 4.66; C19 0.94 2.35 3.58; H20 1.55 1.94 4.40; H21 1.56 3.13 3.10; C22 0.70 1.28 2.51; H23 0.15 1.74 1.66; H24 1.68 1.00 2.08; Ir(s) -2.66 0.49 0.02"}, "run_times": ["a search for a fragment's poses with the learned potential PET-MAD (96 atoms): 1,696 s on 16 vCPUs (Intel Xeon).", "relaxations with a learned potential, and not DFT (96 atoms): 13 s on one shared H100.", "rev-vdW-DF2 relaxation of a slab, 6 runs (72 to 96 atoms): 37 to 910 s each on 16 vCPUs (AMD EPYC, Intel Xeon).", "rev-vdW-DF2 single point on a slab, with a search for lower electronic states, 3 runs (72 to 96 atoms): 43 to 546 s each on 16 vCPUs (AMD EPYC).", "r²SCAN+rVV10 single point on a slab, with a search for lower electronic states, 2 runs (72 to 96 atoms): 198 to 302 s each on 16 vCPUs (AMD EPYC).", "optB88-vdW single point on a slab, with a search for lower electronic states, 2 runs (72 to 96 atoms): 76 to 81 s each on 16 vCPUs (AMD EPYC).", "RPBE single point on a slab, with a search for lower electronic states, 2 runs (72 to 96 atoms): 53 to 145 s each on 16 vCPUs (AMD EPYC, Intel Xeon).", "rev-vdW-DF2 force constants of an adsorbate by finite differences in the DFT code, 4 runs (96 atoms): 813 to 1,683 s each on 16 vCPUs (AMD EPYC, Intel Xeon)."]}